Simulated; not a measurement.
{"formula": "PbS", "space_group": "Cmcm", "property": "refractive index and optical absorption", "method": {"name": "r²SCAN+rVV10 by independent particles, moved to HSE06's gap, without excitons, local fields, phonons or spin–orbit coupling", "program": "dft", "known_error": "In our tests on 54 crystals with direct gaps over 1.2 eV, it missed the refractive index measured below the gap by 3% on average, while Abbe numbers were about a quarter too high, and absorption near the edge was often only half the measured."}, "notes": ["Local fields would lower the index and the absorption most for light polarised perpendicular to its layers. In our tests on four layered semiconductors, that index less the one within the layers was 0.2 to 0.6 too high, so a large birefringence may be half the real one, and a small one many times too small or of the wrong sign. If p, d or f levels of Pb form a band edge, spin–orbit coupling mixes them, which can shrink the spread between polarisations.", "The onsets share the error of HSE06's gap. In our tests on 56 compounds of Tl, Pb or Bi, HSE06 without spin–orbit coupling missed the measured gap by 0.5 eV on average, and was usually too wide.", "Coordinates of k are in the reciprocal axes of the conventional cell.", "The remaining notes are on the crystal's structure and ground state.", "Without spin–orbit coupling, the gap in r²SCAN+rVV10 of a compound of Pb, Bi or Po can be far wider than the real one, as it is in PbTe and Bi₂Te₃.", "With spin–orbit coupling a gap in r²SCAN+rVV10 is usually too narrow, so it needn't be nearer the real one than the gap without."], "caution": "Some of these results are doubtful; see the notes after them.", "structure": {"cell": {"a": 4.13, "b": 11.734, "c": 4.258}, "sites": [["Pb", "4c", 0, 0.1276, 0.25], ["S", "4c", 0, 0.3562, 0.25]], "relaxed_in": "r²SCAN+rVV10", "starting_structure": "a calculated one from the Materials Project"}, "values": {"refractive_index_at_long_wavelengths": 3.45, "electronic_permittivity": 11.9, "refractive_index_at_589_nm": 4.35, "refractive_index_at_589_nm_by_polarisation": {"along a": 4.56, "along b": 3.76, "along c": 4.67}, "birefringence_at_long_wavelengths": 0.457, "birefringence_at_589_nm": 0.91, "abbe_number": null, "onset_of_direct_absorption_at_1_per_μm_eV": 1.73, "onset_above_band_gap_eV": 0.12, "onset_of_direct_absorption_at_10_per_μm_eV": 2.27, "direct_absorption_at_589_nm_per_μm": 4.0, "efficiency_of_an_ideal_solar_cell_0.5_μm_thick_by_direct_absorption_percent": 25.4}, "measured": ["Measured on PbS (Fm-3m): electronic permittivity 17.2 (298 K).", "Measured on PbS (cubic, Fm-3m): electronic permittivity 17.2.", "Measured on PbS (Fm-3m): electronic permittivity 16.8 (single crystal, 298 K, infrared reflectivity oscillator fit).", "Measured on PbS (Fm-3m): refractive index 4 (at 10600 nm, 298 K).", "Measured on PbS (Fm-3m): refractive index 4.19 (at 6000 nm).", "Measured on PbS (rock salt, Fm-3m): refractive index 4.1 (300 K).", "Measured on PbS (Fm-3m): refractive index 4.2.", "Measured on PbS (Fm-3m): refractive index 3.91 (average index).", "Measured on PbS (galena, Fm-3m): refractive index 4.3 (at 589 nm).", "Measured on PbS (galena, Fm-3m): refractive index 4.3 (single crystal, absorbing crystal).", "Measured on PbS (Fm-3m): refractive index 4.01 (at 10000 nm)."], "ground_state": {"method": "r²SCAN+rVV10", "program": "dft", "energy_above_hull_meV_per_atom": 19, "magnetic_order": "none"}, "notes_on_the_results": {"notes": ["Every transition is moved up by 0.22 eV, which makes the least direct gap 1.68 eV, as in HSE06. The band gap in HSE06 is 1.61 eV, and without phonons nothing is absorbed between the two.", "The transition across r²SCAN+rVV10's least direct gap, at a point near k = (0, 1, 0.37), is allowed: its Kane energy 2|p|²/m is 3.0 eV, as a mean over polarisations (0.00 along a, 0.00 along b and 8.9 along c).", "Some polarisation reaches 1 per μm at 1.68 eV, and at 2.18 eV all of them do, a spread of 0.50 eV. By axis, it is first reached at 1.84 eV along a, 2.18 eV along b and 1.68 eV along c.", "Up to 9 eV, the mean ε₂, smoothed, has a peak of 27 at 3.6 eV.", "Light of 589 nm lies above the direct gap, so the index there is the real part of a complex one, which we haven't tested and which can change fast with the wavelength. The mean index rises by 0.4594 from 656 to 486 nm, for an Abbe number of 7.3, which doesn't count, since the crystal absorbs at or near those wavelengths.", "Sunlight (AM1.5G) offers 25.2 mA/cm² above the band gap of 1.61 eV, of which a film 500 nm thick on a mirror, with no reflection at its front, absorbs 21.1. With only the radiative loss of a perfect absorber with that gap, a film's efficiency would be 25.4%.", "Spin–orbit coupling, which is left out, narrows the least direct gap by 0.39 eV, and may move the onsets by as much. The absorption at 589 nm could then be much stronger. A solar cell's efficiency could be far from this one.", "The remaining notes are on the crystal's structure and ground state.", "The crystal lies 19 meV per atom above another structure of this formula, a measured one (COD 9013402) in space group Fm-3m."]}, "run_times": {"this_property": ["HSE06 single point with band energies (4 atoms, 300 k-points, bands at 9 k-points): 98 s on 16 vCPUs (Intel Xeon).", "r²SCAN+rVV10 single point with independent-particle optics, 2 runs (4 atoms, 200 k-points): 10 s (1 k-point for the optics, 7 empty bands) and 88 s (20 empty bands) on 4 vCPUs.", "Together these used 33 vCPU-minutes."]}}